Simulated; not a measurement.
{"case": "Ga in place of Si at the interface of TiSi(111) on Si(001)", "method": "The results below are calculated by density functional theory, and not measured. Each follows the name of its functional. The learned potential PET-MAD relaxed 304 starting structures. From its lowest and displacements of the best, r²SCAN in our DFT code (PAW, 500 eV, Gaussian smearing of 0.1 eV) relaxed 29 to 0.02 eV/Å on a shifted 3×2 k-mesh, and gave the listed sites' values on 6×4. The slab has a dipole correction. Its two ends are held, at the distance that PET-MAD's relaxation or else the clean cell gave, unless r²SCAN's stress across it was over 0.3 GPa and so reset that. HSE06, also in our DFT code, ran on the whole cell at r²SCAN's structures. Its value is its difference from r²SCAN on 3×2, added to r²SCAN's. Taking that on 2×1 instead moves the energies and shifts that are given by up to 0.03 eV. For 4 of HSE06's sites our DFT code warned that a state with a gap or unpaired electrons might lie lower, which wasn't pursued. Band edges are the bulk crystal's in the same functional, placed in the cell by the potential at its atoms. For the lower density, only each region's lowest site, and any undistorted rival of a distorted one, were relaxed again by r²SCAN in a wider cell, with spin where they had it and values on 2×3. The meshes leave a change of under about 0.03 eV between the densities unresolved. A site has spin only where a moment is given. Nothing has spin–orbit coupling.", "check_against_measurements": "This method failed its check against measurements: r²SCAN missed 14 segregation and partition energies at silicides and germanides by 0.46 eV (root mean square), against 0.28 eV for guessing zero, though nearly all of those rest on one study each and about half weren't at equilibrium. Its shifts at the lowest site missed 22 measured changes in the effective barrier, mostly at unknown densities of dopant, by 0.26 eV, against 0.29 eV for guessing no change, and had the right sign for only 11 of the 15 that were 0.1 eV or more. No measurement tested the segregation energy from the semiconductor's interior, which site is lowest, the barriers themselves, or any value in HSE06 or at the lower density.", "numerical_checks": "In 24 cases at contacts, r²SCAN single points in VASP came within 0.08 eV of our DFT code's for one segregation energy each and any shift, and a finer k-mesh moved those by up to 0.04 eV. A longer search found no lower site for that energy but for a form of Se in Si that only a dense sheet can take. A slab thinner by a fifth moved four dopants' energies at one contact by up to 0.07 eV from the semiconductor's interior and 0.13 eV from the metal's.", "limits": "This is one ordered interface at 0 K, with one dopant atom in each cell. It has no steps, dislocations, vacancies, clusters or second phases, which can dominate a real sample, and nothing tests whether so much of the dopant would dissolve.", "interface": "Calculated figures here are r²SCAN's, unless another method is named. TiSi (FeB type, space group Pnma, with a = 6.51, b = 3.63 and c = 4.99 Å before straining) is laid with its (111) face on Si(001), and its [1 0 −1] direction along the semiconductor's [1 0 0]. The semiconductor has r²SCAN's own lattice, and the contact is strained to fit it, by −0.3% along that direction and +1.3% across it, with a shear strain of 2.8%. This orientation was picked because it fits a small cell, and needn't be the one in which a real film grows. The Si ends in a plane of 6 Si, with 1 bond between those atoms. The next plane has 3 Si, and the one over it 4 Ti and 2 Si. The bonds from the semiconductor to the contact, up to 1.2 times the sum of the covalent radii, are 14 Si–Ti of 2.57 to 3.15 Å and 7 Si–Si of 2.34 to 2.54 Å. The slab has 29 Å of the semiconductor under 16 Å of the contact. The contact's far face is held on the strained crystal's sites, and is bare. Hydrogen closes every bond of the semiconductor's far face. The learned potential PET-MAD searched over where each crystal ends and how the two lie, with single atoms of Ti and Si added or removed, and r²SCAN relaxed 10 of its lowest structures. The lowest of those was taken. Short anneals with that potential then found no lower arrangement of the same atoms. The search may have missed a lower structure, and kept only abrupt ones, so any mixing or further reaction of the two crystals is left out. The structure wasn't compared with a measured one.", "definitions": "The segregation energy is that of the cell with Ga on the lowest site found at the interface, less that with it on the lowest found in one side's interior, both in place of Si. It is negative where the dopant prefers the interface, which reaches from about 3.9 Å under the boundary to 3.5 Å over it. The boundary is the height at which Si, below, meets TiSi. The energies in sites count from that lowest site at the interface. Every cell is neutral and has one dopant, so in an interior too the dopants form a sheet. Its carriers can pass to the other side, 1 to 2 nm away, so that reference isn't a bulk crystal's at a set Fermi level. The shift is the doped cell's barrier for electrons less the clean cell's, from the electrostatic potential at the deep atoms of each side, so that it includes any band bending in the first 1 to 2 nm. The barrier for holes changes by as much the other way. A barrier lies between the Fermi level and a band edge of bulk Si, and is negative where the Fermi level is in that band. Ga was also tried in place of Ti or as an interstitial, with DFT only where the potential put that near the lowest. Sites that replace different atoms are compared at the chemical potentials that the crystals Si and TiSi set.", "warnings": ["Some of these results are doubtful; see the notes after them."], "dopant_density_in_1e14_per_cm2": 1.12, "segregation_energy_eV": {"from the interior of Si": {"r2SCAN": -0.91, "HSE06": -1.13}, "from the interior of TiSi": {"r2SCAN": -0.71, "HSE06": -0.77}}, "electron_barrier_shift_eV": {"r2SCAN": 0.03, "HSE06": 0.03}, "lowest_site_at_the_interface": {"relaxed_in": "r2SCAN", "place": "the first atomic layer of Si", "sort": "in place of Si", "height_over_the_boundary_A": -0.5, "neighbours": "4 Si at 2.39 to 2.52 Å and 2 Ti at 2.89 to 2.91 Å", "replaces_atom": 126}, "partition_energy_eV": {"inside TiSi less inside Si": {"r2SCAN": -0.21, "HSE06": -0.36}}, "barriers_eV": {"r2SCAN": {"clean": {"for electrons": 0.38, "for holes": 0.4}, "doped": {"for electrons": 0.41, "for holes": 0.37}}, "HSE06": {"clean": {"for electrons": 0.52, "for holes": 0.63}, "doped": {"for electrons": 0.55, "for holes": 0.6}}}, "at_a_lower_density_in_r2SCAN": {"dopant_density_in_1e14_per_cm2": 0.56, "segregation_energy_eV": {"from the interior of Si": -0.88, "from the interior of TiSi": -0.7}, "electron_barrier_shift_eV": 0.01, "neighbours_at_the_interface": "4 Si at 2.40 to 2.51 Å and 2 Ti at 2.89 to 2.92 Å"}, "sites": [{"relaxed_in": "r2SCAN", "place": "the interior of Si", "sort": "in place of Si", "height_over_the_boundary_A": -14.1, "neighbours": "4 Si at 2.38 Å", "replaces_atom": 72, "counts_as_the_interface": false, "energy_eV": {"r2SCAN": 0.91, "HSE06": 1.13}, "raises_the_upper_ends_levels_against_the_lowers_by_eV": {"r2SCAN": -0.43}}, {"relaxed_in": "r2SCAN", "place": "the seventh atomic layer of Si", "sort": "in place of Si", "height_over_the_boundary_A": -8.6, "neighbours": "4 Si at 2.38 to 2.39 Å", "replaces_atom": 76, "counts_as_the_interface": false, "energy_eV": {"r2SCAN": 0.78}, "raises_the_upper_ends_levels_against_the_lowers_by_eV": {"r2SCAN": -0.41}}, {"relaxed_in": "r2SCAN", "place": "the third atomic layer of Si", "sort": "in place of Si", "height_over_the_boundary_A": -3.1, "neighbours": "4 Si at 2.38 to 2.41 Å", "replaces_atom": 112, "counts_as_the_interface": true, "energy_eV": {"r2SCAN": 0.36, "HSE06": 0.42}, "electron_barrier_shift_eV": {"r2SCAN": 0.3, "HSE06": 0.37}}, {"relaxed_in": "r2SCAN", "place": "the first atomic layer of Si", "sort": "in place of Si", "height_over_the_boundary_A": -0.8, "neighbours": "4 Si at 2.39 to 2.56 Å and 2 Ti at 2.68 to 2.92 Å", "replaces_atom": 175, "counts_as_the_interface": true, "energy_eV": {"r2SCAN": 0.05}, "electron_barrier_shift_eV": {"r2SCAN": 0.06}}, {"relaxed_in": "r2SCAN", "place": "the first atomic layer of Si", "sort": "in place of Si", "height_over_the_boundary_A": -0.5, "neighbours": "4 Si at 2.39 to 2.52 Å and 2 Ti at 2.89 to 2.91 Å", "replaces_atom": 126, "counts_as_the_interface": true, "energy_eV": {"r2SCAN": 0.0, "HSE06": 0.0}, "electron_barrier_shift_eV": {"r2SCAN": 0.03, "HSE06": 0.03}}, {"relaxed_in": "r2SCAN", "place": "the first atomic layer of Si", "sort": "in place of Si", "height_over_the_boundary_A": -0.5, "neighbours": "4 Si at 2.39 to 2.70 Å and 2 Ti at 2.80 to 2.92 Å", "replaces_atom": 132, "counts_as_the_interface": true, "energy_eV": {"r2SCAN": 0.04}, "electron_barrier_shift_eV": {"r2SCAN": 0.03}}, {"relaxed_in": "r2SCAN", "place": "the first atomic layer of Si", "sort": "in place of Si", "height_over_the_boundary_A": -0.2, "neighbours": "3 Si at 2.39 to 2.60 Å and 3 Ti at 2.62 to 3.11 Å", "replaces_atom": 120, "counts_as_the_interface": true, "energy_eV": {"r2SCAN": 0.01, "HSE06": 0.0}, "electron_barrier_shift_eV": {"r2SCAN": 0.09, "HSE06": 0.11}}, {"relaxed_in": "r2SCAN", "place": "the interior of TiSi", "sort": "in place of Si", "height_over_the_boundary_A": 8.3, "neighbours": "2 Si at 2.42 to 2.43 Å and 7 Ti at 2.58 to 2.87 Å", "replaces_atom": 215, "counts_as_the_interface": false, "energy_eV": {"r2SCAN": 0.72}}, {"relaxed_in": "r2SCAN", "place": "the interior of TiSi", "sort": "in place of Si", "height_over_the_boundary_A": 10.1, "neighbours": "2 Si at 2.40 to 2.44 Å and 7 Ti at 2.55 to 2.81 Å", "replaces_atom": 192, "counts_as_the_interface": false, "energy_eV": {"r2SCAN": 0.71, "HSE06": 0.77}}], "change_in_an_electrons_potential_energy": {"about": "In r²SCAN, with the dopant on that lowest site: the median over the other atoms in slices of 4 Å, against the deep atoms of Si.", "height_over_the_boundary_A": [-29, -26, -22, -18, -14, -10, -6, -2, 2, 6, 10, 14, 16], "eV": [0.0, 0.0, 0.0, 0.0, 0.0, 0.0, 0.0, -0.01, -0.02, -0.03, -0.03, -0.03, -0.03]}, "structures": {"about": "Cartesian positions in Å, both relaxed in r²SCAN. The doped one has the lowest site at the interface, and began from PET-MAD's relaxed structure. Atoms count from 1.", "cell": [[-7.6993, 0.0, 0.0], [-3.8496, -11.5489, 0.0], [0.0, 0.0, 59.9851]], "boundary_z": 36.85, "held_atoms": [1, 2, 9, 10, 17, 18, 25, 26, 33, 34, 41, 42, 49, 50, 51, 52, 53, 54, 55, 56, 57, 58, 59, 60, 201, 202, 203, 204, 205, 206, 208, 209, 235, 236, 237, 238, 239, 240, 242, 243], "clean": ["Si -3.858 -9.931 7.873", "Si -5.783 -1.884 9.159", "Si -9.633 -11.512 10.518", "Si -3.859 -3.852 11.878", "Si -3.859 -1.927 13.238", "Si -1.934 -5.774 14.599", "Si -1.934 -3.849 15.960", "Si -7.708 -7.699 17.322", "Si -3.858 -6.081 7.873", "Si -9.633 -9.583 9.159", "Si -9.633 -7.663 10.518", "Si -3.859 -0.001 11.878", "Si -7.708 -9.625 13.238", "Si -1.934 -1.924 14.599", "Si -5.784 -11.548 15.958", "Si -7.708 -3.849 17.321", "Si -7.708 -9.932 7.874", "Si -1.934 -1.884 9.160", "Si -5.783 -11.512 10.518", "Si -7.708 -3.851 11.878", "Si -7.708 -1.927 13.238", "Si -5.784 -5.774 14.599", "Si -5.784 -3.849 15.959", "Si -3.859 -7.699 17.322", "Si -7.708 -6.081 7.873", "Si -5.783 -9.584 9.159", "Si -5.783 -7.663 10.518", "Si -0.009 -0.001 11.878", "Si -3.859 -9.625 13.238", "Si -5.783 -1.924 14.598", "Si -9.633 -11.548 15.958", "Si -3.859 -3.849 17.321", "Si -7.708 -2.232 7.874", "Si -5.783 -5.734 9.159", "Si -5.783 -3.814 10.518", "Si -3.859 -7.701 11.877", "Si -3.859 -5.776 13.238", "Si -9.633 -9.622 14.599", "Si -9.633 -7.698 15.961", "Si -7.709 -11.548 17.319", "Si -3.858 -2.232 7.874", "Si -1.933 -5.734 9.159", "Si -1.934 -3.813 10.518", "Si -7.708 -7.701 11.877", "Si -7.708 -5.776 13.238", "Si -5.784 -9.622 14.599", "Si -5.784 -7.698 15.960", "Si -3.859 -11.548 17.318", "H -3.858 -11.405 7.670", "H -3.859 -9.365 6.500", "H -3.858 -5.515 6.500", "H -3.858 -7.554 7.671", "H -7.708 -9.365 6.501", "H -7.708 -11.405 7.671", "H -7.708 -7.554 7.670", "H -7.708 -5.514 6.500", "H -7.708 -3.705 7.672", "H -7.708 -1.666 6.501", "H -3.858 -1.666 6.501", "H -3.858 -3.705 7.672", "Si -7.708 -5.774 18.683", "Si -5.784 -9.627 20.043", "Si -5.783 -7.702 21.402", "Si -0.009 -0.003 22.768", "Si -3.858 -9.627 24.128", "Si -5.785 -1.927 25.503", "Si -5.781 -0.001 26.867", "Si -3.852 -3.879 28.206", "Si -7.708 -1.923 18.679", "Si -5.783 -5.774 20.045", "Si -5.784 -3.845 21.402", "Si -3.859 -7.702 22.764", "Si -3.860 -5.769 24.112", "Si -9.632 -9.630 25.491", "Si -9.638 -7.693 26.830", "Si -7.702 -11.546 28.231", "Si -3.859 -5.773 18.683", "Si -9.634 -9.626 20.043", "Si -9.633 -7.701 21.402", "Si -3.860 -0.003 22.767", "Si -7.709 -9.627 24.127", "Si -1.935 -1.923 25.498", "Si -5.781 -11.544 26.862", "Si -7.721 -3.861 28.213", "Si -3.859 -1.923 18.679", "Si -1.934 -5.773 20.044", "Si -1.934 -3.844 21.401", "Si -7.708 -7.703 22.762", "Si -7.708 -5.773 24.112", "Si -5.784 -9.626 25.488", "Si -5.784 -7.685 26.825", "Si -3.857 -11.543 28.232", "Si -7.709 -9.625 18.682", "Si -1.934 -1.922 20.039", "Si -1.934 -0.002 21.406", "Si -7.709 -3.843 22.763", "Si -7.708 -1.925 24.136", "Si -5.784 -5.766 25.470", "Si -5.787 -3.861 26.856", "Si -3.865 -7.692 28.187", "Si -3.859 -9.625 18.681", "Si -5.784 -1.923 20.040", "Si -5.785 -0.001 21.405", "Si -3.859 -3.842 22.761", "Si -3.861 -1.923 24.135", "Si -1.934 -5.775 25.467", "Si -1.935 -3.863 26.839", "Si -7.708 -7.675 28.177", "Si -3.834 -1.960 29.558", "Si -1.946 -5.809 30.969", "Si -1.917 -3.900 32.336", "Si -7.688 -7.703 33.789", "Si -7.536 -5.810 35.227", "Si -4.627 -9.305 37.504", "Si -7.704 -9.576 29.544", "Si -1.930 -1.958 30.955", "Si -5.820 -11.521 32.233", "Si -7.665 -3.937 33.686", "Si -7.725 -1.875 34.763", "Si -5.546 -5.709 36.749", "Si -7.713 -1.939 29.573", "Si -5.799 -5.791 30.933", "Si -5.770 -3.879 32.291", "Si -3.909 -7.658 33.743", "Si -3.757 -5.735 35.166", "Si -9.731 -9.607 36.410", "Si -3.865 -9.591 29.568", "Si -5.763 -1.968 30.894", "Si -9.607 -11.525 32.125", "Si -3.862 -3.886 33.678", "Si -3.902 -1.893 34.922", "Si -1.785 -5.181 36.422", "Si -3.862 -5.800 29.585", "Si -9.621 -9.547 30.902", "Si -9.637 -7.700 32.403", "Si -7.779 -11.535 33.571", "Si -7.758 -9.695 35.081", "Si -1.911 -1.661 36.153", "Si -7.728 -5.784 29.582", "Si -5.798 -9.578 30.922", "Si -5.808 -7.680 32.344", "Si -11.512 -11.526 33.430", "Si -3.900 -9.708 34.920", "Si -5.879 -1.820 36.225", "Si -10.914 -11.506 37.156", "Ti -4.500 -7.218 38.788", "Ti -10.299 -9.972 39.094", "Ti -1.637 -0.213 38.438", "Ti -7.243 -9.142 38.001", "Si -5.168 -9.632 39.776", "Si -9.566 -7.716 37.968", "Si -8.085 -11.374 38.860", "Ti -6.217 -5.627 41.394", "Ti -4.461 -8.285 41.789", "Ti -7.342 -10.124 41.067", "Ti -9.154 -7.418 40.612", "Si -3.677 -6.067 40.881", "Si -6.653 -7.752 40.055", "Si -9.891 -9.631 41.631", "Ti -6.252 -1.584 38.875", "Ti -4.589 -4.208 39.148", "Ti -7.573 -6.041 38.372", "Ti -1.547 -3.304 38.162", "Si -7.106 -3.908 39.760", "Si -3.768 -2.017 38.203", "Si -6.699 -3.687 37.422", "Si -2.442 -5.573 38.844", "Ti -4.274 -11.388 41.417", "Ti -6.360 -2.520 41.804", "Ti -1.608 -4.359 41.050", "Ti -3.332 -1.653 40.736", "Si -5.553 -0.270 40.892", "Si -0.796 -1.966 40.119", "Si -4.127 -3.877 41.646", "Si -5.817 -10.706 36.060", "Si -7.009 -7.982 42.409", "Ti -8.041 -3.951 44.092", "Ti -6.277 -6.632 44.466", "Ti -9.178 -8.443 43.778", "Ti -3.259 -5.760 43.397", "Si -8.807 -6.306 45.092", "Si -5.502 -4.405 43.543", "Si -8.435 -6.089 42.733", "Si -4.030 -7.981 44.320", "Ti -2.165 -2.271 46.767", "Ti -8.088 -4.965 47.145", "Ti -3.293 -6.780 46.456", "Ti -5.072 -4.099 46.066", "Si -2.927 -4.641 47.770", "Si -7.316 -2.735 46.230", "Si -2.535 -4.412 45.436", "Si -5.842 -6.319 47.005", "Ti -3.985 -0.604 49.421", "Ti -2.210 -3.310 49.804", "Ti -5.107 -5.107 49.157", "Ti -6.876 -2.434 48.763", "Si -4.719 -2.963 50.497", "Si -1.430 -1.076 48.913", "Si -4.356 -2.752 48.125", "Si -7.660 -4.658 49.681", "Ti -9.635 -10.484 52.133", "Ti -4.007 -1.614 52.528", "Ti -6.910 -3.435 51.829", "Ti -0.989 -0.756 51.433", "Si -6.541 -1.296 53.156", "Si -7.087 -10.945 51.591", "Si -6.147 -1.068 50.814", "Si -1.759 -2.974 52.371", "Si -4.125 -10.956 53.485", "Si -1.207 -2.220 42.437", "Ti -6.129 -9.712 44.083", "Ti -0.489 -0.851 44.480", "Ti -3.399 -2.672 43.774", "Ti -9.024 -11.529 43.401", "Si -3.029 -0.530 45.101", "Si -3.569 -10.170 43.543", "Si -2.627 -0.305 42.766", "Si -5.946 -2.209 44.328", "Ti -7.948 -8.043 46.763", "Ti -6.158 -10.738 47.150", "Ti -5.216 -1.004 46.460", "Ti -10.848 -9.870 46.065", "Si -8.703 -10.412 47.772", "Si -5.394 -8.511 46.228", "Si -8.310 -10.184 45.439", "Si -7.762 -0.543 47.011", "Ti -9.760 -6.379 49.422", "Ti -7.983 -9.082 49.804", "Ti -10.882 -10.882 49.160", "Ti -4.953 -8.207 48.763", "Si -10.494 -8.737 50.497", "Si -7.205 -6.851 48.911", "Si -10.134 -8.525 48.124", "Si -5.734 -10.431 49.683", "Ti -3.860 -4.710 52.133", "Ti -9.781 -7.388 52.528", "Ti -4.986 -9.209 51.829", "Ti -6.764 -6.531 51.433", "Si -4.616 -7.071 53.156", "Si -9.012 -5.170 51.591", "Si -4.222 -6.841 50.812", "Si -7.533 -8.748 52.371", "Si -6.050 -5.181 53.485"], "doped": ["Si -3.858 -9.931 7.822", "Si -5.783 -1.884 9.109", "Si -9.631 -11.512 10.468", "Si -3.856 -3.850 11.829", "Si -3.854 -1.925 13.189", "Si -1.929 -5.772 14.551", "Si -1.927 -3.846 15.912", "Si -7.701 -7.696 17.276", "Si -3.858 -6.081 7.822", "Si -9.633 -9.583 9.108", "Si -9.631 -7.662 10.468", "Si -3.856 0.000 11.829", "Si -7.704 -9.624 13.189", "Si -1.929 -1.922 14.550", "Si -5.777 -11.545 15.910", "Si -7.701 -3.846 17.274", "Si -7.708 -9.932 7.823", "Si -1.934 -1.884 9.109", "Si -5.781 -11.512 10.468", "Si -7.705 -3.850 11.829", "Si -7.704 -1.925 13.189", "Si -5.778 -5.771 14.551", "Si -5.777 -3.846 15.912", "Si -3.852 -7.696 17.275", "Si -7.708 -6.081 7.822", "Si -5.783 -9.583 9.108", "Si -5.781 -7.663 10.468", "Si -0.006 0.000 11.829", "Si -3.854 -9.624 13.189", "Si -5.778 -1.922 14.550", "Si -9.626 -11.545 15.910", "Si -3.851 -3.846 17.274", "Si -7.708 -2.232 7.823", "Si -5.783 -5.734 9.108", "Si -5.781 -3.813 10.468", "Si -3.856 -7.699 11.828", "Si -3.854 -5.775 13.190", "Si -9.628 -9.620 14.551", "Si -9.626 -7.696 15.913", "Si -7.701 -11.545 17.272", "Si -3.858 -2.232 7.823", "Si -1.933 -5.733 9.108", "Si -1.931 -3.813 10.468", "Si -7.705 -7.699 11.828", "Si -7.704 -5.775 13.190", "Si -5.778 -9.620 14.551", "Si -5.777 -7.696 15.913", "Si -3.851 -11.545 17.271", "H -3.858 -11.404 7.619", "H -3.859 -9.365 6.449", "H -3.858 -5.515 6.449", "H -3.858 -7.554 7.620", "H -7.708 -9.365 6.450", "H -7.708 -11.405 7.620", "H -7.708 -7.554 7.619", "H -7.708 -5.514 6.449", "H -7.708 -3.705 7.621", "H -7.708 -1.666 6.450", "H -3.858 -1.666 6.450", "H -3.858 -3.705 7.621", "Si -7.699 -5.770 18.637", "Si -5.774 -9.623 19.997", "Si -5.772 -7.698 21.357", "Si 0.003 0.003 22.724", "Si -3.844 -9.621 24.086", "Si -5.770 -1.920 25.460", "Si -5.764 0.005 26.826", "Si -3.833 -3.870 28.160", "Si -7.699 -1.919 18.633", "Si -5.774 -5.769 20.000", "Si -5.773 -3.840 21.357", "Si -3.847 -7.697 22.719", "Si -3.846 -5.764 24.068", "Si -9.618 -9.624 25.449", "Si -9.621 -7.686 26.788", "Si -7.685 -11.539 28.192", "Si -3.850 -5.770 18.637", "Si -9.624 -9.621 19.997", "Si -9.622 -7.697 21.357", "Si -3.848 0.003 22.723", "Si -7.695 -9.622 24.084", "Si -1.920 -1.914 25.453", "Si -5.764 -11.537 26.821", "Si -7.704 -3.856 28.167", "Si -3.850 -1.920 18.633", "Si -1.924 -5.769 19.999", "Si -1.922 -3.840 21.356", "Si -7.696 -7.699 22.718", "Si -7.694 -5.768 24.068", "Si -5.770 -9.619 25.447", "Si -5.769 -7.678 26.785", "Si -3.840 -11.536 28.192", "Si -7.699 -9.622 18.635", "Si -1.924 -1.918 19.994", "Si -1.923 0.003 21.361", "Si -7.697 -3.838 22.719", "Si -7.694 -1.918 24.091", "Si -5.769 -5.761 25.426", "Si -5.770 -3.856 26.812", "Si -3.847 -7.683 28.146", "Si -3.850 -9.622 18.635", "Si -5.774 -1.918 19.994", "Si -5.773 0.004 21.360", "Si -3.846 -3.836 22.717", "Si -3.847 -1.917 24.091", "Si -1.920 -5.768 25.424", "Si -1.918 -3.854 26.793", "Si -7.693 -7.667 28.139", "Si -3.819 -1.954 29.518", "Si -1.928 -5.800 30.936", "Si -1.906 -3.891 32.306", "Si -7.637 -7.679 33.734", "Si -7.519 -5.800 35.202", "Si -4.622 -9.322 37.487", "Si -7.687 -9.569 29.506", "Si -1.910 -1.958 30.908", "Si -5.800 -11.522 32.179", "Si -7.650 -3.931 33.654", "Si -7.729 -1.871 34.733", "Si -5.532 -5.682 36.733", "Si -7.693 -1.936 29.530", "Si -5.774 -5.771 30.882", "Si -5.754 -3.870 32.258", "Si -3.885 -7.651 33.706", "Si -3.742 -5.729 35.144", "Ga -9.619 -9.595 36.344", "Si -3.846 -9.582 29.527", "Si -5.748 -1.958 30.858", "Si -9.595 -11.516 32.092", "Si -3.852 -3.874 33.655", "Si -3.906 -1.872 34.899", "Si -1.769 -5.162 36.398", "Si -3.838 -5.788 29.540", "Si -9.604 -9.540 30.865", "Si -9.609 -7.692 32.370", "Si -7.752 -11.533 33.519", "Si -7.645 -9.681 34.994", "Si -1.913 -1.657 36.129", "Si -7.711 -5.773 29.542", "Si -5.778 -9.568 30.881", "Si -5.771 -7.656 32.287", "Si -11.505 -11.524 33.396", "Si -3.873 -9.702 34.881", "Si -5.894 -1.757 36.200", "Si -10.922 -11.485 37.217", "Ti -4.495 -7.237 38.768", "Ti -10.312 -9.964 39.126", "Ti -1.652 -0.222 38.424", "Ti -7.250 -9.153 37.976", "Si -5.186 -9.638 39.767", "Si -9.536 -7.720 38.020", "Si -8.107 -11.372 38.852", "Ti -6.226 -5.632 41.390", "Ti -4.470 -8.291 41.784", "Ti -7.353 -10.127 41.066", "Ti -9.156 -7.419 40.627", "Si -3.688 -6.073 40.871", "Si -6.655 -7.755 40.043", "Si -9.896 -9.634 41.638", "Ti -6.262 -1.596 38.884", "Ti -4.595 -4.210 39.146", "Ti -7.563 -6.031 38.363", "Ti -1.552 -3.297 38.148", "Si -7.117 -3.914 39.755", "Si -3.785 -2.018 38.198", "Si -6.683 -3.660 37.416", "Si -2.446 -5.575 38.823", "Ti -4.282 -11.390 41.415", "Ti -6.368 -2.523 41.801", "Ti -1.617 -4.366 41.041", "Ti -3.342 -1.657 40.734", "Si -5.558 -0.273 40.894", "Si -0.808 -1.969 40.115", "Si -4.135 -3.883 41.642", "Si -5.783 -10.704 36.026", "Si -7.014 -7.984 42.406", "Ti -8.046 -3.952 44.090", "Ti -6.283 -6.634 44.466", "Ti -9.183 -8.444 43.779", "Ti -3.264 -5.763 43.393", "Si -8.812 -6.307 45.091", "Si -5.509 -4.408 43.540", "Si -8.440 -6.089 42.734", "Si -4.036 -7.983 44.316", "Ti -2.169 -2.272 46.765", "Ti -8.090 -4.967 47.144", "Ti -3.297 -6.782 46.454", "Ti -5.077 -4.100 46.064", "Si -2.930 -4.642 47.768", "Si -7.320 -2.737 46.229", "Si -2.541 -4.414 45.434", "Si -5.844 -6.321 47.004", "Ti -3.987 -0.605 49.421", "Ti -2.212 -3.311 49.802", "Ti -5.109 -5.108 49.156", "Ti -6.878 -2.434 48.763", "Si -4.720 -2.964 50.496", "Si -1.432 -1.077 48.913", "Si -4.359 -2.754 48.125", "Si -7.661 -4.658 49.681", "Ti -9.635 -10.484 52.133", "Ti -4.007 -1.614 52.528", "Ti -6.910 -3.435 51.829", "Ti -0.989 -0.756 51.433", "Si -6.541 -1.296 53.156", "Si -7.087 -10.945 51.591", "Si -6.147 -1.069 50.814", "Si -1.759 -2.974 52.371", "Si -4.125 -10.956 53.485", "Si -1.216 -2.223 42.433", "Ti -6.133 -9.714 44.082", "Ti -0.496 -0.856 44.479", "Ti -3.406 -2.675 43.769", "Ti -9.031 -11.531 43.403", "Si -3.035 -0.532 45.100", "Si -3.577 -10.173 43.544", "Si -2.635 -0.307 42.763", "Si -5.951 -2.212 44.327", "Ti -7.951 -8.044 46.764", "Ti -6.162 -10.740 47.149", "Ti -5.222 -1.005 46.460", "Ti -10.852 -9.871 46.064", "Si -8.706 -10.413 47.772", "Si -5.398 -8.512 46.227", "Si -8.313 -10.185 45.439", "Si -7.767 -0.544 47.010", "Ti -9.761 -6.380 49.422", "Ti -7.985 -9.083 49.804", "Ti -10.884 -10.883 49.160", "Ti -4.955 -8.208 48.762", "Si -10.496 -8.737 50.497", "Si -7.207 -6.852 48.911", "Si -10.137 -8.526 48.124", "Si -5.736 -10.432 49.683", "Ti -3.860 -4.710 52.133", "Ti -9.781 -7.388 52.528", "Ti -4.986 -9.209 51.829", "Ti -6.764 -6.531 51.433", "Si -4.616 -7.071 53.156", "Si -9.012 -5.170 51.591", "Si -4.223 -6.842 50.812", "Si -7.533 -8.748 52.371", "Si -6.050 -5.181 53.485"]}, "notes_on_the_results": {"warnings": ["In r²SCAN a site about halfway to the interior of Si differs from the like site there by −0.13 eV, so that reference depends on its depth or its neighbours."]}, "run_times": ["r²SCAN relaxation in our DFT code, 30 runs (243 to 244 atoms): 342 to 678 s each on 16 vCPUs (AMD EPYC).", "search of the dopant's sites with the learned potential PET-MAD (243 atoms): 1,488 s on 16 vCPUs (AMD EPYC).", "r²SCAN single point in our DFT code, 16 runs (2 to 243 atoms): 3 to 509 s each on 16 vCPUs (AMD EPYC).", "r²SCAN single point in our DFT code, 15 runs (243 to 486 atoms): 267 to 668 s each on 32 vCPUs (AMD EPYC).", "run in our DFT code that needed a larger machine (243 atoms): 461 s on 16 vCPUs (AMD EPYC).", "HSE06 single point in our DFT code, 6 runs (243 atoms): 233 to 714 s each on 60 vCPUs (AMD EPYC, Intel Xeon).", "HSE06 single point in our DFT code, 6 runs (243 atoms): 131 to 182 s each on 32 vCPUs (AMD EPYC).", "r²SCAN relaxation in our DFT code, 4 runs (486 atoms): 573 to 680 s each on 32 vCPUs (AMD EPYC).", "r²SCAN band edges of a bulk crystal in our DFT code, 2 runs (2 atoms): 5 s each on 16 vCPUs (AMD EPYC).", "HSE06 band edges of a bulk crystal in our DFT code (2 atoms): 7 s on 16 vCPUs (AMD EPYC)."]}